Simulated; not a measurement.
{"subject": "Diffusion of one Bi adatom on Si(111), with one CH₃ on each top Si atom", "series": ["Adatoms on Si(111), with one CH₃ on each top Si atom, in which the adatom changes"], "substrate": "The cell has C₉H₃₆Si₅₄ and one adatom, in 11.53 × 11.53 Å at 120°, and is 26.4 Å high. The slab was cut from the bulk crystal, with 3 bilayers and an H-capped back. The lowest bilayer and its H are held. Its lattice constants are r²SCAN+rVV10's. The clean slab was relaxed in each semilocal method, also from one random shake, which found nothing lower by over 0.02 eV.", "method": {"r²SCAN+rVV10": "Plane-wave PAW in the DFT code, with a cutoff of 510 eV (the middle of a smooth one), 2 × 2 k-points centred on Γ, Gaussian smearing of 0.01 eV extrapolated to zero, and a dipole correction. Spin is collinear, with a free moment. Each site and saddle is converged to 0.03 eV/Å on DFT's own forces, and each saddle's DFT curvature along its path is negative or nearly zero, unless a doubt says otherwise. Forces had an SCF tolerance of 1e-6 eV an atom, which is looser than the default. Each energy had the default, and the program's search for lower electronic states.", "rev-vdW-DF2": "Converged in the same way in the same cell, with a cutoff of 510 eV. Its points began at r²SCAN+rVV10's, and it had no search of its own for other sites or paths.", "PBEsol": "Converged in the same way in the same cell, with a cutoff of 510 eV. Its points began at r²SCAN+rVV10's, and it had no search of its own for other sites or paths.", "HSE06+D3(BJ)": "Single points on r²SCAN+rVV10's structures, at 510 eV, with the search for lower electronic states. D3 has its published weights, under which its coefficients can jump along a path, so the barriers are HSE06's without it. Only each route's highest saddle was repeated.", "search": "The learned potential PET-MAD-S v1.6.0 and then PET-OMat-S v1.0.0, corrected to this case's 415 r²SCAN+rVV10 points, proposed the structures. From 8 unlike places it found 59 sites and traced 79 paths between sites. Exchange with the surface's atoms isn't covered. Those counts may include copies that differ only by a turn of a methyl group. Every energy here is DFT's, but which sites a saddle joins, and the stability of each point in other directions, rest on that corrected potential. Two uncorrected potentials also relaxed starts on and between the surface's caps. DFT tried 4 proposals of theirs, which gave no site under the lowest until then. Routes that stop at a minimum beneath the surface weren't sought.", "left_out": "The energies have no zero-point or thermal part, and no spin–orbit coupling. The cell is neutral, and the surface has no defects but those named."}, "known_errors": ["Against 87 measured barriers on flat faces, mostly of metals, r²SCAN+rVV10's median error is 26% (0.08 eV), more often too high than too low, which misses our mark of 20%. Between cases that share an adatom or a substrate and differ by over 0.1 eV, it has the right order in 169 of 186 pairs, with a mean error of 47% of the mean difference. The measurements have errors too, and those of different laboratories sometimes differ severalfold. Only 9 of them aren't on metals (Ge(001), Si(001), TiO2(110), graphene), and there the median error is 31% (0.09 eV), or 26% in PBEsol.", "Against 26 measured adsorption energies of metal atoms, nearly all on metals, r²SCAN+rVV10's median error is 26% (0.53 eV; always guessing the measured median gives 15%), and it binds too strongly in 21. That misses our mark of 10%.", "A harder search from other starts, begun on another potential, was made for 19 random cases of this sort (4 slower ones, on the less symmetric faces above all, had not ended, and may do worse). It changed 1 of 18 barriers by over 0.03 eV (+0.12 eV), and 3 more had a value in only one of the searches. Rearranged structures are only met by chance, and it met one over 0.1 eV below the usual search's lowest in 4 of those cases. In one its lowest site was 0.1 eV (3%) lower.", "Thicker or wider slabs of this sort weren't tried with an adatom."], "meanings": "An adsorption energy is from the clean slab and the free atom, and is negative where the atom binds. A barrier for hopping is the highest saddle on the lowest route that was found from the adatom's lowest site to a copy of it, less that site's energy. A structure counts as rearranged, and not as a site, if an atom of the slab has left its place, or if the adatom lies over 2 Å below where it would touch the slab from above (by covalent radii). The capping C isn't counted in that height, so a site may lie between the caps or under them. At a site no such C has come off the slab. Hydrogen isn't counted in that height, and at a site the hydrogens may have turned, and one may have left its atom, by up to 4.2 Å.", "doubts": ["Some of these results are doubtful; see the notes after them."], "energies_eV": {"adsorption energy": {"r²SCAN+rVV10": -0.16, "rev-vdW-DF2": -0.159, "PBEsol": -0.049, "HSE06+D3(BJ)": -0.234}, "adsorption energy in a structure with a surface bond to H opened": {"r²SCAN+rVV10": 0.248, "rev-vdW-DF2": 0.008, "PBEsol": -0.023}}, "not_found": ["r²SCAN+rVV10 has no barrier for hopping in the easiest direction, as its search ended with no route whose site and highest saddle it had both matched to converged ones."], "agreement_between_methods": ["The adsorption energy spans 0.185 eV among these 4 methods, or 123% of their mean size.", "The adsorption energy in a structure with a surface bond to H opened spans 0.271 eV among these 3 methods, or 291% of their mean size.", "They disagree on the sign of the adsorption energy in a structure with a surface bond to H opened."], "sites_and_saddles_in_r²SCAN+rVV10": {"lowest site": {"nearest_neighbours_A": "2 H at 3.43, 1 H at 3.45, 1 H at 3.84, 2 H at 3.86, 1 C at 4.10, 1 C at 4.12, 1 C at 4.13", "height_over_the_clean_slab's_outermost_atom_A": 3.07, "most_displaced_atom_of_the_slab_but_any_H_that_keeps_its_bond": "C, by 0.01 Å", "adatom's_Bader_charge_e": 0.03, "adatom's_Hirshfeld_moment_muB": 2.84, "cell's_moment_muB": 3.0, "highest_filled_and_lowest_empty_level_at_the_sampled_k_points_from_the_vacuum_eV": {"r²SCAN+rVV10": [-4.03, -2.8], "HSE06+D3(BJ)": [-4.3, -2.85]}, "atoms_around_the_adatom_A": "Bi 0.00 0.00 0.00; H 1.50 -0.14 -3.08; H -0.92 -1.20 -3.08; H -0.63 1.42 -3.08; H 1.30 -1.90 -3.07; H 0.99 2.12 -3.07; H -2.34 -0.15 -3.07; C 1.91 -1.08 -3.47; C -1.94 -1.09 -3.47; C -0.02 2.24 -3.46"}, "structure with a surface bond to H opened": {"found": "Apart from the search, by a relaxation that began with the atom inside such a bond. Here one C–H bond has gone from 1.09 to 2.87 Å, with that H 1.81 Å from the adatom. Any other method relaxed this structure.", "nearest_neighbours_A": "1 H at 1.81, 1 C at 2.29", "height_over_the_clean_slab's_outermost_atom_A": 1.52, "adatom's_Hirshfeld_moment_muB": 0.85, "atoms_around_the_adatom_A": "Bi 0.00 0.00 0.00; H 1.51 0.39 0.92; C 1.26 0.04 -1.92; H 1.87 0.92 -1.73; H 1.92 -0.82 -1.75; H -0.63 -2.39 -1.55; H -2.41 -0.83 -1.56; H -0.36 2.57 -1.55; H -2.60 0.93 -1.54; C -3.01 0.00 -1.94; Si 0.87 0.01 -3.78; H 1.83 3.19 -1.50; C -1.05 -3.32 -1.93; C -1.02 3.36 -1.92; H -2.01 3.19 -1.50; H 1.81 -3.35 -1.49; H 3.85 -0.10 -1.45"}}, "clean_surface": {"band_edges_on_a_Γ_centred_3x3_mesh_from_the_vacuum_eV": {"r²SCAN+rVV10": [-3.96, -2.72], "HSE06+D3(BJ)": [-4.23, -2.56]}, "the_same_at_the_k_points_of_the_adatom's_runs,_which_can_miss_the_edges": {"r²SCAN+rVV10": [-3.96, -2.73], "HSE06+D3(BJ)": [-4.23, -2.56]}}, "free_atom": {"moment_muB": {"r²SCAN+rVV10": 3.0, "rev-vdW-DF2": 3.0, "PBEsol": 3.0, "HSE06+D3(BJ)": 3.0}}, "notes_on_the_results": {"doubts": ["The search's lowest site opens no bond of the surface's caps. A separate start, with the atom inside one of the surface's bonds to H, ended with one C–H bond open, 0.41 eV higher in r²SCAN+rVV10. That is only a local minimum, and other such structures, which can be far lower, weren't sought.", "The search in r²SCAN+rVV10 stopped at its limit of paths or time, with rival routes untraced, so a barrier may be too high."]}, "run_times": ["r²SCAN+rVV10 relaxation of a clean slab (99 atoms): 86 s on 16 vCPUs (AMD EPYC).", "search for sites and paths on the learned potential PET-MAD-S v1.6.0 (100 atoms): 148 s on 8 vCPUs (AMD EPYC).", "r²SCAN+rVV10 single points that steer the search in the DFT code, 18 runs (100 atoms): 68 to 361 s each on 16 vCPUs (AMD EPYC, AMD EPYC 9755, Intel Xeon).", "search for sites and paths on the learned potential PET-OMat-S v1.0.0, corrected to the DFT points so far (100 atoms): 12,473 s on 8 vCPUs (AMD EPYC).", "search for sites and paths on the learned potential PET-OMat-S v1.0.0, corrected to the DFT points so far, 11 runs (100 atoms): 8,504 to 18,925 s each on 16 vCPUs (AMD EPYC, Intel Xeon).", "r²SCAN+rVV10 points that settle a minimum, and its search for lower states, in the DFT code (100 atoms): 930 s on 16 vCPUs (Intel Xeon).", "r²SCAN+rVV10 points that settle a saddle, and its search for lower states, in the DFT code, 2 runs (100 atoms): 221 to 537 s each on 16 vCPUs (AMD EPYC, Intel Xeon).", "r²SCAN+rVV10 single points that steer the search in the DFT code, 78 runs (100 atoms): 11 to 37 s each on one H100.", "r²SCAN+rVV10 points that settle a minimum, and its search for lower states, in the DFT code, 13 runs (100 atoms): 59 to 144 s each on one H100.", "r²SCAN+rVV10 points that settle a saddle, and its search for lower states, in the DFT code, 15 runs (100 atoms): 34 to 173 s each on one H100.", "search for sites between the caps, on the learned potential PET-MAD-S v1.6.0 (100 atoms): 124 s on 16 vCPUs (AMD EPYC).", "search for sites between the caps, on the learned potential PET-OMat-S v1.0.0 (100 atoms): 189 s on 16 vCPUs (AMD EPYC).", "r²SCAN+rVV10 single point of a clean slab, with the search for lower states, in the DFT code (99 atoms): 66 s on 16 vCPUs (AMD EPYC).", "r²SCAN+rVV10 states of a free atom in the DFT code (1 atoms): 66 s on 8 vCPUs (AMD EPYC).", "r²SCAN+rVV10 single point of a clean slab, for its band edges, in the DFT code (99 atoms): 8 s on one H200.", "rev-vdW-DF2 relaxation of a clean slab, 2 runs (99 atoms): 27 to 141 s each on 16 vCPUs (AMD EPYC).", "rev-vdW-DF2 points that settle a minimum, and its search for lower states, in the DFT code, 2 runs (100 atoms): 24 to 50 s each on one H100.", "PBEsol relaxation of a clean slab, 2 runs (99 atoms): 20 to 105 s each on 16 vCPUs (AMD EPYC, Intel Xeon).", "PBEsol points that settle a minimum, and its search for lower states, in the DFT code, 2 runs (100 atoms): 31 to 70 s each on one H100.", "rev-vdW-DF2 single point of a clean slab, with the search for lower states, in the DFT code (99 atoms): 82 s on 16 vCPUs (AMD EPYC).", "rev-vdW-DF2 states of a free atom in the DFT code (1 atoms): 38 s on 8 vCPUs (AMD EPYC).", "PBEsol single point of a clean slab, with the search for lower states, in the DFT code (99 atoms): 137 s on 16 vCPUs (Intel Xeon).", "PBEsol states of a free atom in the DFT code (1 atoms): 16 s on 8 vCPUs (AMD EPYC).", "HSE06+D3(BJ) single point of a clean slab, with the search for lower states, in the DFT code (99 atoms): 576 s on 32 vCPUs (AMD EPYC 9755).", "HSE06+D3(BJ) states of a free atom in the DFT code (1 atoms): 33 s on 8 vCPUs (AMD EPYC).", "HSE06+D3(BJ) single point of a clean slab, for its band edges, in the DFT code (99 atoms): 78 s on 32 vCPUs (AMD EPYC 9755).", "HSE06+D3(BJ) single points, with the search for lower states, in the DFT code (100 atoms): 51 s on one H100."]}